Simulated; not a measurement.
{"title": "Condensation, on hydroxylated rutile SnO₂(110), with 4.7 terminal OH and 4.7 bridging OH per nm²: first SnCl₄ binds at O–H and loses Cl as HCl; then H₂O replaces the grafted group's Cl with OH, releasing HCl (three times); and in this step the grafted group loses OH as H₂O to another O–H", "sort": "condensation", "process": "Steps of this sort occur in a film's cross-linking during atomic layer deposition. These molecules and this surface are one of many combinations that were calculated for comparison, and need not be a working process.", "equation": "O–H* + O–Sn(OH)₃* → (O)₂Sn(OH)₂* + H₂O", "notation": "A star marks what is bound to the surface. The atoms before a grafted atom count the surface's hydrogens that its ligands have taken, and it may be bonded to more.", "surface": "hydroxylated rutile SnO₂(110), with 4.7 terminal OH and 4.7 bridging OH per nm², carrying the product of O–H* + SnCl₄ → O–SnCl₃* + HCl, and then of O–SnCl₃* + H₂O → O–SnCl₂(OH)* + HCl, and then of O–SnCl₂(OH)* + H₂O → O–SnCl(OH)₂* + HCl, and then of O–SnCl(OH)₂* + H₂O → O–Sn(OH)₃* + HCl. Its Sn atom is bonded to one O and one OH of the face's own", "molecules": ["SnCl₄, tin tetrachloride", "H₂O, water"], "series": [{"series": "on several surfaces: first SnCl₄ binds at X–H and loses Cl as HCl; then H₂O replaces the grafted group's Cl with OH, releasing HCl (three times); and in this step the grafted group loses OH as H₂O to another X–H", "what_changes": "the surface", "here": "hydroxylated rutile SnO₂(110), with 4.7 terminal OH and 4.7 bridging OH per nm²"}], "method": {"slab": "The slab was cut from the bulk crystal, with 4 trilayers, of which the lowest 2 are held. Water was split on it, at places that were sought with the learned potential PET-MAD and ranked in r²SCAN+rVV10. Its back has the same ending, which is held too. The cell has r²SCAN+rVV10's own lattice constants. Binding on this face changes with the number of layers. On the bare slab, split water is bound about 0.1 eV (6%) more weakly than with five or six. For this record DFT relaxed all but the 90 held atoms of the slab's 186 (Sn₄₉H₂₆O₁₁₁), in a periodic cell of 11.71 by 11.71 Å at 70° (1.29 nm²) that is 30 Å high.", "dft": "Plane-wave PAW DFT in our DFT code, with a cutoff of 540 eV (around which the plane waves fade out), the Γ point alone, Gaussian smearing of 0.01 eV and a dipole correction. Each gas is one molecule in a box, at the same cutoff. Structures were converged on r²SCAN+rVV10's own forces, to 0.03 eV/Å unless a doubt says otherwise, by our optimiser, in which a learned potential only chooses the next point. Each energy is then a single point with a search for lower electronic states, magnetic ones included. The values in HSE06-D3(BJ), rev-vdW-DF2, RPBE and ωB97M-V are such single points on r²SCAN+rVV10's structures, and not those methods' own minima or saddles. RPBE has no dispersion term, so can put a state that dispersion binds, as it does a large adsorbed molecule, far too high.", "search": "Paths were searched with the potential PET-MAD (PET-MAD-S 1.6, learned from r²SCAN without spin), with D3(BJ) added. From 30 choices of reacting atoms it relaxed 245 poses with the bonds half made, tried to climb from 43 of them to saddles, and drove the bonds from 20 other starts, and found 22 paths, repeats included. The choices were of these sorts: at an OH bonded to two Sn, with that group's own hydrogen; at an OH bonded to one Sn, with that group's own hydrogen; at an OH bonded to two Sn, with the proton of a neighbour, an OH bonded to one Sn; at an OH bonded to two Sn, with the proton of a neighbour, an OH bonded to two Sn; at an O atom bonded to three Sn, with the proton of a neighbour, an OH bonded to two Sn; at an O atom bonded to three Sn, with the proton of a neighbour, an OH bonded to one Sn. A second learned potential made 190 further searches for saddles. The path that is given began as the second potential's proposal. 6 of the lowest paths were then tried in DFT. The record gives one that runs downhill from the gas if there is one, and otherwise the lowest, preferring those without side reactions. Each saddle has a negative curvature in DFT, and was followed down on both sides. A lower path, or another reaction altogether, may exist.", "zero_point_terms": "They are harmonic, from the vibrations of 14 atoms at and around the reacting bonds, with all the others held. Each is for r²SCAN+rVV10's own states, and needn't suit a method whose value is between others."}, "known_errors": ["This sort of step hasn't been checked against measurements. Where 17 of our saddles' energies from the gas were set against experiments, mostly for small molecules on silicon and metals, r²SCAN+rVV10 was off by 0.38 eV on average (70% of their mean size), and too low in 16. On the same structures the error was 0.30 eV (55%) in rev-vdW-DF2, 0.28 eV (51%) in RPBE.", "In 97 random steps of this kind, searched with one potential, a second search with twice the tries found a path more than 0.1 eV lower, or one with no barrier, in 16, where barriers averaged 0.9 eV. Three slower ones hadn't ended, and neither search can find a mechanism that wasn't among its routes.", "On our structures, mostly of non-metals, VASP's single points repeated 133 of r²SCAN+rVV10's barriers to 0.008 eV on average (1% of their mean size), and 159 reaction energies to 0.012 eV (1%). A finer k-mesh moved such values by under 0.01 eV on average (under 1%), and by 0.17 eV at most.", "Energies are electronic ones, extrapolated to no smearing, with no zero-point, thermal or entropy terms and no spin–orbit coupling. They hold for this slab and coverage, and the slab's size wasn't varied for this case."], "reacting_bonds": {"site_and_mechanism": "at an OH bonded to two Sn, with the proton of a neighbour, an OH bonded to two Sn", "bonds_to_form": ["H180–O184"], "bonds_to_break": ["O161–H180"], "bonds_free_to_break_or_stay": ["Sn178–O184"]}, "outcome": "One saddle was found on the path. The path's largest rise is from the surface before the step to the products apart.", "values": [{"quantity": "barrier", "definition": "The energy of the saddle less that of the surface before the step. The path itself starts 0.03 eV above the latter, and no barrier between those two was calculated.", "eV": {"r²SCAN+rVV10": 0.08, "HSE06-D3(BJ)": 0.12, "rev-vdW-DF2": 0.0, "RPBE": 0.0, "ωB97M-V": 0.11}, "agreement": "The slab's 4 methods with dispersion span 0.12 eV.", "zero_point_term_to_add_eV": {"r²SCAN+rVV10": -0.08}}, {"quantity": "largest rise", "definition": "Each method's own largest rise from one state to a later one, between the reactants and the products, among the states that it calculated. In r²SCAN+rVV10 it's from the surface before the step to the products apart.", "eV": {"r²SCAN+rVV10": 1.36, "HSE06-D3(BJ)": 1.26, "rev-vdW-DF2": 1.06, "RPBE": 0.58, "ωB97M-V": 1.25}, "agreement": "The slab's 4 methods with dispersion span 0.30 eV, or 22% of r²SCAN+rVV10's value.", "zero_point_term_to_add_eV": {"r²SCAN+rVV10": -0.11}}, {"quantity": "reaction energy", "definition": "The energy of the products apart less that of the surface before the step. It's negative where the step releases energy. The surface after was relaxed from this path's end, and may not be in its lowest form.", "eV": {"r²SCAN+rVV10": 1.36, "HSE06-D3(BJ)": 1.26, "rev-vdW-DF2": 1.06, "RPBE": 0.58, "ωB97M-V": 1.25}, "agreement": "The slab's 4 methods with dispersion agree on the sign, and span 0.30 eV, or 22% of r²SCAN+rVV10's value. RPBE, without dispersion, has the same sign as r²SCAN+rVV10.", "zero_point_term_to_add_eV": {"r²SCAN+rVV10": -0.11}}, {"quantity": "reaction energy to the lowest product found", "definition": "The same equation's energy, to the lowest product of a separate search over sites and conformers, which a learned potential proposed and DFT relaxed. No path to that product was calculated. This case's series take this value. Its route or site, before it relaxed: with the Sn set on two O of the face's, in a search over the places beside its anchor. In it O167 is bonded to Sn178 and Sn139; O172 is bonded to H173 and Sn144; Sn178 is bonded to O184, O182, O169 and O167.", "eV": {"r²SCAN+rVV10": 1.09, "HSE06-D3(BJ)": 1.0, "rev-vdW-DF2": 0.79, "RPBE": 0.4, "ωB97M-V": 1.02}, "agreement": "The slab's 4 methods with dispersion agree on the sign, and span 0.30 eV, or 28% of r²SCAN+rVV10's value. RPBE, without dispersion, has the same sign as r²SCAN+rVV10."}, {"quantity": "reaction energy before anything leaves", "definition": "The energy of the path's end less that of the surface before the step.", "eV": {"r²SCAN+rVV10": 0.08, "HSE06-D3(BJ)": 0.12, "rev-vdW-DF2": 0.0, "RPBE": 0.0, "ωB97M-V": 0.09}, "agreement": "The slab's 4 methods with dispersion span 0.12 eV.", "zero_point_term_to_add_eV": {"r²SCAN+rVV10": -0.04}}, {"quantity": "desorption energy of what leaves", "definition": "The energy of the products apart less that of the path's end. It includes the surface's relaxation afterwards, and no barrier to it was searched for.", "eV": {"r²SCAN+rVV10": 1.28, "HSE06-D3(BJ)": 1.15, "rev-vdW-DF2": 1.06, "RPBE": 0.58, "ωB97M-V": 1.16}, "agreement": "The slab's 4 methods with dispersion agree on the sign, and span 0.22 eV, or 17% of r²SCAN+rVV10's value. RPBE, without dispersion, has the same sign as r²SCAN+rVV10.", "zero_point_term_to_add_eV": {"r²SCAN+rVV10": -0.07}}], "notes": ["No rate is given, since the barrier or the vibrations that were calculated don't support one."], "states": {"about": "All of these are r²SCAN+rVV10's, unless a key names another method. An atom's number is its place in the cell, and a bonded neighbour is any atom within about 1.3 times the sum of the covalent radii, which at a saddle can be a mere contact. Energies count from the surface before the step, with any arriving gas far away. An imaginary wavenumber is from DFT's curvature along a direction that the optimiser's model gave, so its size is a lower limit. Stiff vibrations are the harmonic ones above 1300 cm⁻¹, of the atoms around the reacting bonds alone. A slab's gap and edges are those of the whole thin slab at its k-points, surface states and underside included, so they aren't the material's own. Where a molecule has no bound empty level, its LUMO is a state of its box. The dipole is the whole cell's, and is positive where its positive end is on top.", "in_order": [{"state": "the surface before the step", "is": "a minimum", "energy_eV": 0.0, "lengths_Å": {"H180–O184": 3.33, "O161–H180": 1.04, "Sn178–O184": 2.07}, "stiff_vibrations_per_cm": [2413, 3683, 3791, 3806, 3826], "bonded_neighbours_Å": {"O161": "H180 1.04, Sn147 2.06, Sn150 2.07", "Sn178": "O182 1.95, O169 1.95, O179 2.03, O184 2.07, O172 2.15", "H180": "O161 1.04", "O184": "H186 0.96, Sn178 2.07"}, "bader_charges_e": {"O161": -1.32, "Sn178": 2.52, "H180": 0.66, "O184": -1.22}, "gap_eV": {"r²SCAN+rVV10": 2.09, "HSE06-D3(BJ)": 3.16}, "band_edges_from_the_vacuum_eV": {"r²SCAN+rVV10": {"highest_filled": -7.34, "lowest_empty": -5.25}, "HSE06-D3(BJ)": {"highest_filled": -8.23, "lowest_empty": -5.07}}, "dipole_e_Å": -0.05}, {"state": "the path's start", "is": "a minimum", "energy_eV": 0.03, "lengths_Å": {"H180–O184": 1.49, "O161–H180": 1.04, "Sn178–O184": 2.03}}, {"state": "the saddle", "is": "a saddle", "energy_eV": 0.08, "lengths_Å": {"H180–O184": 1.14, "O161–H180": 1.27, "Sn178–O184": 2.11}, "angles_deg": {"O161–H180–O184": 174, "Sn178–O184–H180": 125}, "imaginary_wavenumber_per_cm": 88, "stiff_vibrations_per_cm": [1535, 3580, 3764, 3816, 3830], "bonded_neighbours_Å": {"O161": "Sn150 2.03, Sn147 2.04", "Sn178": "O182 1.96, O179 1.97, O169 1.97, O184 2.11, O172 2.13", "H180": "O184 1.14", "O184": "H186 0.96, H180 1.14, Sn178 2.11"}, "bader_charges_e": {"O161": -1.29, "Sn178": 2.54, "H180": 0.66, "O184": -1.24}, "gap_eV": {"r²SCAN+rVV10": 2.19, "HSE06-D3(BJ)": 3.33}, "dipole_e_Å": -0.04}, {"state": "the path's end", "is": "a minimum", "energy_eV": 0.08, "lengths_Å": {"H180–O184": 1.09, "O161–H180": 1.36, "Sn178–O184": 2.14}, "stiff_vibrations_per_cm": [1538, 1716, 3569, 3757, 3822, 3829], "bonded_neighbours_Å": {"O161": "Sn150 2.02, Sn147 2.03", "Sn178": "O182 1.96, O179 1.96, O169 1.97, O172 2.11, O184 2.14", "H180": "O184 1.09", "O184": "H186 0.96, H180 1.09, Sn178 2.14"}, "bader_charges_e": {"O161": -1.29, "Sn178": 2.54, "H180": 0.67, "O184": -1.25}, "gap_eV": {"r²SCAN+rVV10": 2.26, "HSE06-D3(BJ)": 3.38}, "dipole_e_Å": 0.0}, {"state": "the surface after the step", "is": "a minimum", "stiff_vibrations_per_cm": [3588, 3597, 3823], "bonded_neighbours_Å": {"O161": "Sn150 1.98, Sn147 1.98", "Sn178": "O169 1.93, O182 1.94, O179 1.94, O172 2.04"}, "bader_charges_e": {"O161": -1.23, "Sn178": 2.46}, "gap_eV": {"r²SCAN+rVV10": 1.91, "HSE06-D3(BJ)": 2.98}, "band_edges_from_the_vacuum_eV": {"r²SCAN+rVV10": {"highest_filled": -6.99, "lowest_empty": -5.08}, "HSE06-D3(BJ)": {"highest_filled": -7.86, "lowest_empty": -4.87}}, "dipole_e_Å": 0.08}, {"state": "the leaving gas", "is": "a molecule of H₂O", "lengths_Å": {"H180–O184": 0.96}, "stiff_vibrations_per_cm": [1642, 3811, 3911], "bonded_neighbours_Å": {"H180": "O184 0.96", "O184": "H180 0.96, H186 0.96"}, "bader_charges_e": {"H180": 0.57, "O184": -1.13}, "homo_lumo_gap_eV": {"r²SCAN+rVV10": 7.22, "HSE06-D3(BJ)": 7.97}}]}, "structures": {"about": "Positions in Å of the reacting groups and the atoms that hold them, with the vacuum along +z. The slab is periodic in its plane, so two bonded atoms may be printed a cell apart. The minima and saddles are r²SCAN+rVV10's.", "the path's start": "Sn147 2.69 10.13 18.47; Sn150 5.30 11.96 18.44; O161 4.03 11.03 19.78; O169 8.16 10.55 20.46; O172 5.90 8.32 20.49; Sn178 7.13 9.54 21.82; O179 7.60 10.55 23.46; H180 4.47 10.74 20.67; O182 7.95 7.84 22.36; O184 5.32 10.47 21.86; H186 5.30 11.12 22.58", "the saddle": "Sn147 2.71 10.15 18.50; Sn150 5.27 11.94 18.45; O161 4.05 11.00 19.77; O169 8.16 10.52 20.48; O172 5.85 8.29 20.50; Sn178 7.12 9.44 21.76; O179 7.35 10.34 23.49; H180 4.66 10.71 20.86; O182 8.01 7.76 22.27; O184 5.30 10.50 21.78; H186 5.28 11.21 22.43", "the path's end": "Sn147 2.72 10.15 18.50; Sn150 5.27 11.94 18.46; O161 4.05 11.00 19.77; O169 8.16 10.51 20.49; O172 5.84 8.30 20.50; Sn178 7.14 9.40 21.75; O179 7.35 10.28 23.50; H180 4.70 10.70 20.92; O182 8.01 7.72 22.25; O184 5.31 10.50 21.80; H186 5.30 11.23 22.43"}, "run_times": ["search for the lowest product with the learned potential PET-MAD and D3(BJ), 5 runs (185 to 188 atoms): 625 to 987 s each on 16 vCPUs (AMD EPYC).", "first guesses at the step's saddles with the learned potential PET-MAD and D3(BJ), 5 runs (185 to 188 atoms): 468 to 1,395 s each on 16 vCPUs (AMD EPYC, Intel Xeon).", "relaxations with a learned potential, and not DFT, 5 runs (183 to 186 atoms): 21 to 66 s each on one shared H100.", "checks of the proposed structures with the learned potential PET-MAD and D3(BJ), 6 runs (185 to 188 atoms): 59 to 234 s each on 8 vCPUs (AMD EPYC).", "r²SCAN+rVV10 relaxation in our DFT code, with the learned potential PET-MAD choosing the steps, 28 runs (180 to 186 atoms): 50 to 336 s each on 16 vCPUs (AMD EPYC, Intel Xeon).", "r²SCAN+rVV10 single point in our DFT code, with a search for lower electronic states, 33 runs (180 to 186 atoms): 78 to 421 s each on 16 vCPUs (AMD EPYC, AMD EPYC 9755, Intel Xeon, Intel Xeon 6975P-C).", "r²SCAN+rVV10 relaxation of a molecule in our DFT code, with the learned potential PET-MAD choosing the steps, 3 runs (3 to 5 atoms): 12 to 23 s each on 8 vCPUs (AMD EPYC).", "r²SCAN+rVV10 single point of a molecule in our DFT code, with a search for lower electronic states, 3 runs (3 to 5 atoms): 15 to 26 s each on 8 vCPUs (AMD EPYC).", "relaxations with the learned potential PET-MAD and D3(BJ), 5 runs (183 to 186 atoms): 123 to 341 s each on 16 vCPUs (AMD EPYC, Intel Xeon).", "search for the step's paths with the learned potential PET-MAD and D3(BJ) (186 atoms): 6,969 s on 16 vCPUs (Intel Xeon).", "searches for saddles and their ends with a learned potential, and not DFT, 3 runs (186 atoms): 43 to 579 s each on one shared H100.", "turning groups about their bonds, with no energies: 4 s on 4 vCPUs (AMD EPYC).", "r²SCAN+rVV10 search for saddles and their ends in our DFT code, with the learned potential PET-MAD choosing the steps (186 atoms): 5,720 s on 16 vCPUs (Intel Xeon).", "rev-vdW-DF2 single point in our DFT code, with a search for lower electronic states, 2 runs (183 to 186 atoms): 57 to 67 s each on 16 vCPUs (AMD EPYC).", "RPBE single point in our DFT code, with a search for lower electronic states, 2 runs (183 to 186 atoms): 46 to 74 s each on 16 vCPUs (AMD EPYC, Intel Xeon).", "HSE06-D3(BJ) single point in our DFT code, with a search for lower electronic states, 2 runs (183 to 186 atoms): 19 to 21 s each on one H100.", "ωB97M-V single point in our DFT code, with a search for lower electronic states, 2 runs (183 to 186 atoms): 34 to 35 s each on one H100.", "rev-vdW-DF2 single point of a molecule in our DFT code, with a search for lower electronic states (3 atoms): 14 s on 8 vCPUs (AMD EPYC).", "RPBE single point of a molecule in our DFT code, with a search for lower electronic states (3 atoms): 8 s on 8 vCPUs (AMD EPYC).", "HSE06-D3(BJ) single point of a molecule in our DFT code, with a search for lower electronic states (3 atoms): 14 s on 8 vCPUs (AMD EPYC).", "ωB97M-V single point of a molecule in our DFT code, with a search for lower electronic states (3 atoms): 39 s on 8 vCPUs (AMD EPYC).", "rev-vdW-DF2 single points on 3 structures in our DFT code, with a search for lower electronic states (186 atoms): 372 s on 16 vCPUs (Intel Xeon).", "RPBE single points on 3 structures in our DFT code, with a search for lower electronic states (186 atoms): 336 s on 16 vCPUs (Intel Xeon).", "HSE06-D3(BJ) single points on 3 structures in our DFT code, with a search for lower electronic states (186 atoms): 51 s on one H100.", "ωB97M-V single points on 3 structures in our DFT code, with a search for lower electronic states (186 atoms): 102 s on one H100.", "r²SCAN+rVV10 force constants by finite differences in our DFT code, 4 runs (183 to 186 atoms): 886 to 2,063 s each on 16 vCPUs (AMD EPYC, Intel Xeon).", "r²SCAN+rVV10 force constants by finite differences in our DFT code (3 atoms): 41 s on 8 vCPUs (AMD EPYC)."]}